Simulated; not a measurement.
{"formula": "C9H8O2S", "space_group": "P2_1", "property": "orbital make-up of the electronic states", "method": {"name": "r²SCAN+rVV10, with Löwdin's projections of the states", "program": "our DFT code", "known_error": "In our tests on 61 crystals, our DFT code and VASP agreed within 0.05 eV on a centre and 1 point on a share nine times in ten, but another choice of orbitals often changes a share by 10 to 60% of itself, and typically moves a centre by 0.1 eV, or by 0.3 for an early metal's d and 0.7 for a metal's p."}, "notes": ["Our DFT code projects the states on free atoms' orbitals, made orthogonal by Löwdin's method, and our own script averages over energy, so counts and shares are approximate.", "A shell's centre is the mean energy of the middle 80% of its filled states, over all its element's atoms, and its marks are the means around their 10% and 90% points. Its count includes its share of the bonds, so a formally empty shell has one too.", "Energies are from the valence-band top, and states are counted down to −12 eV. A shell may have gaps between its marks, so its centre is a mean and needn't be a level. Weight in a distant band can pull a mark far out, and the centre too.", "The shares of the highest filled and the lowest empty state are means over any states that are degenerate with them. Those within 0.3 eV can differ, since a flatter band nearby can outweigh that state.", "The rest of the states lies in shells that aren't named, such as most elements' outer s, or in no orbital, as between the atoms.", "The remaining notes are on the crystal's structure and ground state.", "In a crystal of molecules, the gap in r²SCAN+rVV10 was typically 35 to 45% narrower than by G₀W₀ in our tests."], "caution": "Some of these results are doubtful; see the notes after them.", "values": {"filled_shells": {"C 2p": {"electrons_per_atom": 2.9, "centre_eV": -4.2, "lower_mark_eV": -8.9, "upper_mark_eV": -0.7}, "H 1s": {"electrons_per_atom": 0.7, "centre_eV": -5.62, "lower_mark_eV": -9.4, "upper_mark_eV": -3.1}, "O 2p": {"electrons_per_atom": 4.8, "centre_eV": -3.0, "lower_mark_eV": -6.5, "upper_mark_eV": -1.3}, "S 3p": {"electrons_per_atom": 1.7, "centre_eV": -6.59, "lower_mark_eV": -10.2, "upper_mark_eV": -4.4}}, "shares_within_0.3_eV_of_the_valence_band_top_percent": {"C 2p": 97, "O 2p": 2, "the rest": 1}, "shares_within_0.3_eV_of_the_conduction_band_bottom_percent": {"C 2p": 89, "O 2p": 2, "S 3p": 2, "H 1s": 1, "the rest": 6}, "shares_of_the_highest_filled_state_percent": {"C 2p": 96, "O 2p": 3, "the rest": 1}, "shares_of_the_lowest_empty_state_percent": {"C 2p": 87, "S 3p": 3, "O 2p": 2, "H 1s": 1, "the rest": 6}}, "structure": {"cell": {"a": 5.947, "b": 9.203, "c": 7.728, "beta": 108.58}, "sites": [["C", "2a", 0.0356, 0, 0.4929], ["C", "2a", 0.0626, 0.7053, 0.1723], ["C", "2a", 0.1102, 0.1794, 0.2881], ["C", "2a", 0.1218, 0.6552, 0.8307], ["C", "2a", 0.1865, 0.0987, 0.4504], ["C", "2a", 0.1931, 0.4787, 0.6253], ["C", "2a", 0.2648, 0.283, 0.2508], ["C", "2a", 0.2714, 0.5558, 0.7881], ["C", "2a", 0.3977, 0.3716, 0.2215], ["H", "2a", 0.0778, 0.588, 0.1908], ["H", "2a", 0.0966, 0.9398, 0.62], ["H", "2a", 0.1214, 0.2374, 0.8922], ["H", "2a", 0.139, 0.7622, 0.3017], ["H", "2a", 0.3107, 0.4014, 0.5925], ["H", "2a", 0.3638, 0.1168, 0.5434], ["H", "2a", 0.4494, 0.54, 0.8808], ["H", "2a", 0.5075, 0.4513, 0.1879], ["O", "2a", 0.2045, 0.9093, 0.9926], ["O", "2a", 0.4765, 0.7051, 0.1268], ["S", "2a", 0.2369, 0.7559, 0.0362]], "relaxed_in": "r²SCAN+rVV10", "starting_structure": "a measured one from the Crystallography Open Database"}, "ground_state": {"method": "r²SCAN+rVV10", "program": "our DFT code", "energy_above_hull_meV_per_atom": 309, "magnetic_order": "none"}, "notes_on_the_results": {"notes": ["What a shell has below the lowest energy that is counted, as in the 2s bands of N, O and F, is left out, so its count can be short. That limit may run through a band here, so the marks and centres of S 3p may depend on it.", "The remaining notes are on the crystal's structure and ground state.", "Its volume ends 8% smaller than in the measured structure from which it began. The calculation leaves out thermal and zero-point expansion."]}, "run_times": {"this_property": ["Our DFT code, r²SCAN+rVV10 single point with density of states (40 atoms, 60 k-points, 480-point k-mesh for the density of states): 2.0 min on 16 vCPUs (AMD EPYC)."]}}